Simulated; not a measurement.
{"formula": "CsNpTe2", "space_group": "R-3m", "property": "refractive index and optical absorption", "method": {"name": "r²SCAN+rVV10 by independent particles, moved to HSE06's gap, without excitons, local fields, phonons or spin–orbit coupling", "program": "dft", "known_error": "In our test on PbTe, whose gap spin–orbit coupling nearly closes, this method falsely made it a solar cell of 28% efficiency."}, "notes": ["Spin–orbit coupling, which is left out, splits a partly filled f shell, and may change the gap and this spectrum markedly.", "The onsets share the error of HSE06's gap. We have no test on such magnets, and in our tests on four magnetic dioxides of actinides HSE06 missed the measured gap by 0.3 eV on average.", "Coordinates of k are in the reciprocal axes of the conventional cell.", "The remaining notes are on the crystal's structure and ground state.", "A partly filled 5f shell has several states in r²SCAN, and a calculation can end in one that is up to 0.1 eV per atom above the lowest, with another gap and another ranking of the magnetic orders.", "The ground state's moments on neptunium are the spins alone, without the orbital moments that spin–orbit coupling brings. The real moments on neptunium, and their order, may be quite different, or they may vanish.", "The ground state's two gaps alone don't show whether spin–orbit coupling has inverted the bands.", "With moments on an open 5f shell, the gap in r²SCAN+rVV10 was typically one to two thirds of HSE06's in our tests, both without spin–orbit coupling, which may narrow them.", "With spin–orbit coupling a gap in r²SCAN+rVV10 is usually too narrow, unless the bands are inverted, so it needn't be nearer the real one than the gap without.", "r²SCAN+rVV10 can choose the wrong magnetic order, or give one to a crystal that really has none."], "caution": "Some of these results are doubtful; see the notes after them.", "values": {"refractive_index_at_long_wavelengths": 2.51, "electronic_permittivity": 6.33, "refractive_index_at_589_nm": 3.0, "refractive_index_at_589_nm_by_polarisation": {"across c": 3.22, "along c": 2.54}, "birefringence_at_long_wavelengths": 0.343, "birefringence_at_589_nm": 1.02, "abbe_number": null, "onset_of_direct_absorption_at_1_per_μm_eV": 1.66, "onset_above_band_gap_eV": 0.41, "onset_of_direct_absorption_at_10_per_μm_eV": 2.08, "direct_absorption_at_589_nm_per_μm": 12, "efficiency_of_an_ideal_solar_cell_0.5_μm_thick_by_direct_absorption_percent": 20.3}, "structure": {"cell": {"a": 4.625, "c": 26.596}, "sites": [["Cs", "3a", 0, 0, 0], ["Np", "3b", 0, 0, 0.5], ["Te", "6c", 0, 0, 0.2318]], "relaxed_in": "r²SCAN+rVV10", "starting_structure": "a calculated one from the Alexandria database"}, "ground_state": {"method": "r²SCAN+rVV10", "program": "dft", "energy_above_hull_meV_per_atom": 0, "magnetic_order": "ferromagnetic", "kind_of_order_is_decided_in_this_method": false}, "notes_on_the_results": {"notes": ["Spin–orbit coupling takes much of r²SCAN+rVV10's gap, so this spectrum, which lacks it, may be far from the real one.", "Every transition is moved up by 0.76 eV, which makes the least direct gap 1.66 eV, as in HSE06. The band gap in HSE06 is 1.25 eV, and without phonons nothing is absorbed between the two.", "The transition across r²SCAN+rVV10's least direct gap, at the zone-boundary point k = (0, 0.5, 1), is allowed: its Kane energy 2|p|²/m is 1.21 eV, as a mean over polarisations (1.8 across c and 0.01 along c).", "Some polarisation reaches 1 per μm at 1.66 eV, and at 1.80 eV all of them do, a spread of 0.14 eV. By axis, it is first reached at 1.66 eV across c and 1.80 eV along c.", "Up to 9 eV, the mean ε₂, smoothed by 0.1 eV, has peaks of 3.6 at 2.2 eV, 3.1 at 2.7 eV, 6.1 at 4.5 eV and 7.5 at 7.0 eV.", "Light of 589 nm lies above the direct gap, so the index there is the real part of a complex one, which we haven't tested and which can change fast with the wavelength. The mean index doesn't rise from 656 nm to 486, where it is 2.93 and 2.66, so it has no Abbe number.", "The mean indices, the absorption, its onsets and the efficiency are from n and k averaged over the three principal polarisations, whose permittivities are the eigenvalues of the complex tensor. The electronic permittivity is the mean of those eigenvalues in the static limit, and so needn't be the mean index squared. At 589 nm the three polarisations have indices of 2.54, 2.90 and 3.56, and coefficients 4πk/λ of 2.4, 5.1 and 27 per μm. The calculated state has less symmetry than the space group, so the principal polarisations aren't those that the space group singles out, and this spectrum is that of one domain. A figure across c is from ε averaged over that plane. The onsets that are given for single polarisations are for linear ones, which needn't be these. Where the polarisations differ much, a real film or powder can be far from their mean, depending on its grains' size and orientation.", "Sunlight (AM1.5G) offers 37.4 mA/cm² above the band gap of 1.25 eV, of which a film 500 nm thick on a mirror, with no reflection at its front, absorbs 23.4 by direct transitions. With only the radiative loss of a perfect absorber with that gap, a film's efficiency would be 20.3%. With so indirect a gap a real film also absorbs with a phonon's help, as silicon does, and could be far more efficient.", "In a magnet one shift for all transitions is crude, and those within an ion's own shell, which colour many such crystals, are missing. Its magnetic order, with its orbitals, has less symmetry than the given structure, and so adds to any difference between polarisations. Domains, or warmth, would average that part out. With Np, spin–orbit coupling could lower the edge by anything from almost nothing to about 1.2 eV, and no value from this spectrum is corrected for that. If p, d or f levels of Np and Te form a band edge, spin–orbit coupling mixes them, which can shrink the spread between polarisations. r²SCAN+rVV10 misplaces the f levels of Np, so the transitions from or to them are unreliable.", "The order of its orbitals, or a slight distortion, splits polarisations that the given structure makes alike, so the spread of the onsets is unsure, and the birefringence may owe something to that order.", "The remaining notes are on the crystal's structure and ground state.", "A distortion to a lower symmetry strains the crystal by up to 0.3%, which is averaged out in the structure that is given.", "Its orders lie further apart than couplings of spins could put them, mostly by their fillings of the 5f orbitals, so the order is in doubt."]}, "run_times": {"this_property": ["HSE06 single point with band energies, 2 runs (4 atoms, 42 k-points, bands at 4 k-points, spin-polarised): 2.9 to 6.2 min each on 16 vCPUs (Intel Xeon).", "PBEsol+U single point, 3 runs (4 atoms, 24 k-points, spin-polarised): 10 to 84 s each on 4 vCPUs (Intel Xeon), summing to 1.9 min.", "PBEsol+U search for the lowest filling of the orbitals (4 atoms, 24 k-points, spin-polarised, light settings): 33 s on 4 vCPUs (Intel Xeon).", "r²SCAN+rVV10 single point with independent-particle optics, 2 runs (4 atoms, 256 k-points, spin-polarised): 3.3 min (1 k-point for the optics, 20 empty bands) and 21 min (40 empty bands, k·p interpolation between the k-points) on 4 vCPUs (Intel Xeon).", "Together these used 4.2 vCPU-hours."]}}